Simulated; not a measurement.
{"series": "Ions by the loss of Br from MCl3Br2, in the gas", "what_changes": "the central atom, M", "about": "These values are gathered from the members' own records, and the series may have further members that aren't given here. A pair of members is compared in the methods that have both. The methods disagree on it if two put it in opposite orders, each by more than any stated margin, and it's otherwise too close to tell if one is within that margin. Signs are counted likewise. A percentage is null where the mean size is within the margin. Agreement between methods doesn't show that they're right.", "quantities": [{"quantity": "the threshold at 0 K of dissociative attachment, with the electron on what is lost, in eV", "methods_and_checks": ["A threshold is the least energy that an electron has to bring for the parts at rest, with no barrier or resonance calculated, and a negative one means that the step gives out energy. Single points in PySCF, in a triple-zeta basis with diffuse functions (quadruple zeta for CCSD(T)), on ωB97X-D3(BJ) structures, with a shared spin–orbit shift and, unless the value is vertical, zero-point energy. A member may never have been made. Each ion has the lowest form that any start reached. Other isomers weren't searched for, and may lie lower. Thresholds of attachment aren't checked against measurements."], "members": [{"member": "e⁻ + TaCl3Br2 → TaCl3Br + Br⁻", "ωB97M-V": -0.51, "PBE0-D3(BJ)": -0.31, "r²SCAN-D4": -0.24, "B2GP-PLYP-D3(BJ)": -0.14, "CCSD(T)": -0.37}, {"member": "e⁻ + MoCl3Br2 → MoCl3Br + Br⁻", "ωB97M-V": -2.24, "PBE0-D3(BJ)": -1.99, "r²SCAN-D4": -1.85, "B2GP-PLYP-D3(BJ)": -1.72, "CCSD(T)": -1.99}, {"member": "e⁻ + WCl3Br2 → WCl3Br + Br⁻", "ωB97M-V": -1.34, "PBE0-D3(BJ)": -1.12, "r²SCAN-D4": -1.06, "B2GP-PLYP-D3(BJ)": -0.93, "CCSD(T)": -1.19}], "agreement": {"margin": 0.05, "all methods": {"on_each_member's_sign": {"agree": 3, "disagree": 0}, "on_each_pair's_order": {"agree": 3, "disagree": 0}}, "PBE0-D3(BJ) against ωB97M-V": {"on_each_member's_sign": {"agree": 3, "disagree": 0}, "on_each_pair's_order": {"agree": 3, "disagree": 0}, "mean_difference": 0.223, "mean_absolute_difference_as_percent_of_the_mean_size": 16.4, "mean_absolute_difference_in_changes_between_members_as_percent_of_their_mean_size": 2.9}, "r²SCAN-D4 against ωB97M-V": {"on_each_member's_sign": {"agree": 3, "disagree": 0}, "on_each_pair's_order": {"agree": 3, "disagree": 0}, "mean_difference": 0.313, "mean_absolute_difference_as_percent_of_the_mean_size": 23.0, "mean_absolute_difference_in_changes_between_members_as_percent_of_their_mean_size": 6.9}, "B2GP-PLYP-D3(BJ) against ωB97M-V": {"on_each_member's_sign": {"agree": 3, "disagree": 0}, "on_each_pair's_order": {"agree": 3, "disagree": 0}, "mean_difference": 0.433, "mean_absolute_difference_as_percent_of_the_mean_size": 31.8, "mean_absolute_difference_in_changes_between_members_as_percent_of_their_mean_size": 8.7}, "CCSD(T) against ωB97M-V": {"on_each_member's_sign": {"agree": 3, "disagree": 0}, "on_each_pair's_order": {"agree": 3, "disagree": 0}, "mean_difference": 0.18, "mean_absolute_difference_as_percent_of_the_mean_size": 13.2, "mean_absolute_difference_in_changes_between_members_as_percent_of_their_mean_size": 6.4}}}, {"quantity": "the threshold at 0 K of dissociative ionisation, in eV", "methods_and_checks": ["A threshold is the least energy that an electron has to bring for the parts at rest, with no barrier or resonance calculated, and a negative one means that the step gives out energy. Single points in PySCF, in a triple-zeta basis with diffuse functions (quadruple zeta for CCSD(T)), on ωB97X-D3(BJ) structures, with a shared spin–orbit shift and, unless the value is vertical, zero-point energy. A member may never have been made. Each ion has the lowest form that any start reached. Other isomers weren't searched for, and may lie lower. The check that follows covers only the members that are marked as within it. On 16 measured thresholds of dissociative ionisation (of halomethanes, three hydrides and three carbonyls), ωB97M-V is off by a mean of 0.25 eV (2.1%), which passes the limit of 3% that was set beforehand, as do its trends."], "members": [{"member": "e⁻ + TaCl3Br2 → TaCl3Br⁺ + Br + 2 e⁻", "ωB97M-V": 9.92, "PBE0-D3(BJ)": 10.02, "r²SCAN-D4": 10.04, "B2GP-PLYP-D3(BJ)": 10.04, "CCSD(T)": 9.96}, {"member": "e⁻ + MoCl3Br2 → MoCl3Br⁺ + Br + 2 e⁻", "ωB97M-V": 9.86, "PBE0-D3(BJ)": 9.96, "r²SCAN-D4": 9.97, "B2GP-PLYP-D3(BJ)": 9.98, "CCSD(T)": 9.94}, {"member": "e⁻ + WCl3Br2 → WCl3Br⁺ + Br + 2 e⁻", "ωB97M-V": 10.07, "PBE0-D3(BJ)": 10.15, "r²SCAN-D4": 10.15, "B2GP-PLYP-D3(BJ)": 10.18, "CCSD(T)": 10.12}], "agreement": {"margin": 0.05, "all methods": {"on_each_member's_sign": {"agree": 3, "disagree": 0}, "on_each_pair's_order": {"agree": 2, "disagree": 0, "too_close_to_tell": 1}}, "PBE0-D3(BJ) against ωB97M-V": {"on_each_member's_sign": {"agree": 3, "disagree": 0}, "on_each_pair's_order": {"agree": 3, "disagree": 0}, "mean_difference": 0.0933, "mean_absolute_difference_as_percent_of_the_mean_size": 0.9, "mean_absolute_difference_in_changes_between_members_as_percent_of_their_mean_size": 9.5}, "r²SCAN-D4 against ωB97M-V": {"on_each_member's_sign": {"agree": 3, "disagree": 0}, "on_each_pair's_order": {"agree": 3, "disagree": 0}, "mean_difference": 0.103, "mean_absolute_difference_as_percent_of_the_mean_size": 1.0, "mean_absolute_difference_in_changes_between_members_as_percent_of_their_mean_size": 19.0}, "B2GP-PLYP-D3(BJ) against ωB97M-V": {"on_each_member's_sign": {"agree": 3, "disagree": 0}, "on_each_pair's_order": {"agree": 3, "disagree": 0}, "mean_difference": 0.117, "mean_absolute_difference_as_percent_of_the_mean_size": 1.2, "mean_absolute_difference_in_changes_between_members_as_percent_of_their_mean_size": 4.8}, "CCSD(T) against ωB97M-V": {"on_each_member's_sign": {"agree": 3, "disagree": 0}, "on_each_pair's_order": {"agree": 2, "disagree": 0, "too_close_to_tell": 1}, "mean_difference": 0.0567, "mean_absolute_difference_as_percent_of_the_mean_size": 0.6, "mean_absolute_difference_in_changes_between_members_as_percent_of_their_mean_size": 19.0}}}, {"quantity": "the threshold at 0 K of dissociative attachment, with the electron on what remains, in eV", "methods_and_checks": ["A threshold is the least energy that an electron has to bring for the parts at rest, with no barrier or resonance calculated, and a negative one means that the step gives out energy. Single points in PySCF, in a triple-zeta basis with diffuse functions (quadruple zeta for CCSD(T)), on ωB97X-D3(BJ) structures, with a shared spin–orbit shift and, unless the value is vertical, zero-point energy. A member may never have been made. Each ion has the lowest form that any start reached. Other isomers weren't searched for, and may lie lower. Thresholds of attachment aren't checked against measurements."], "members": [{"member": "e⁻ + TaCl3Br2 → TaCl3Br⁻ + Br", "note": "The singlet of TaCl3Br⁻ lies too close to its triplet to be sure of its spin.", "ωB97M-V": 0.71, "PBE0-D3(BJ)": 1.09, "r²SCAN-D4": 1.31, "B2GP-PLYP-D3(BJ)": 1.29, "CCSD(T)": 0.99}, {"member": "e⁻ + MoCl3Br2 → MoCl3Br⁻ + Br", "note": "ωB97M-V is 0.39 eV from CCSD(T) for this value, so the main value is unsure. CCSD(T) is unsure, since its triples move it by 0.90 eV for this value.", "ωB97M-V": -1.97, "PBE0-D3(BJ)": -1.44, "r²SCAN-D4": -1.07, "B2GP-PLYP-D3(BJ)": -1.14, "CCSD(T)": -1.57}, {"member": "e⁻ + WCl3Br2 → WCl3Br⁻ + Br", "note": "CCSD(T) is unsure, since its triples move it by 0.63 eV for this value.", "ωB97M-V": -0.45, "PBE0-D3(BJ)": -0.02, "r²SCAN-D4": 0.27, "B2GP-PLYP-D3(BJ)": 0.19, "CCSD(T)": -0.22}], "agreement": {"margin": 0.05, "all methods": {"on_each_member's_sign": {"agree": 2, "disagree": 1}, "on_each_pair's_order": {"agree": 3, "disagree": 0}}, "PBE0-D3(BJ) against ωB97M-V": {"on_each_member's_sign": {"agree": 2, "disagree": 0, "too_close_to_tell": 1}, "on_each_pair's_order": {"agree": 3, "disagree": 0}, "mean_difference": 0.447, "mean_absolute_difference_as_percent_of_the_mean_size": 42.8, "mean_absolute_difference_in_changes_between_members_as_percent_of_their_mean_size": 5.6}, "r²SCAN-D4 against ωB97M-V": {"on_each_member's_sign": {"agree": 2, "disagree": 1}, "on_each_pair's_order": {"agree": 3, "disagree": 0}, "mean_difference": 0.74, "mean_absolute_difference_as_percent_of_the_mean_size": 70.9, "mean_absolute_difference_in_changes_between_members_as_percent_of_their_mean_size": 11.2}, "B2GP-PLYP-D3(BJ) against ωB97M-V": {"on_each_member's_sign": {"agree": 2, "disagree": 1}, "on_each_pair's_order": {"agree": 3, "disagree": 0}, "mean_difference": 0.683, "mean_absolute_difference_as_percent_of_the_mean_size": 65.5, "mean_absolute_difference_in_changes_between_members_as_percent_of_their_mean_size": 9.3}, "CCSD(T) against ωB97M-V": {"on_each_member's_sign": {"agree": 3, "disagree": 0}, "on_each_pair's_order": {"agree": 3, "disagree": 0}, "mean_difference": 0.303, "mean_absolute_difference_as_percent_of_the_mean_size": 29.1, "mean_absolute_difference_in_changes_between_members_as_percent_of_their_mean_size": 6.3}}}]}